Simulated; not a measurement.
{"formula": "Y2Ir4CuP3", "space_group": "P-4m2", "property": "plasma frequency and Fermi velocity", "method": {"name": "r²SCAN", "program": "The DFT code and BoltzTraP2 26.3.1", "known_error": "In our tests on 28 metals, its plasma frequencies missed the measured ones by 13% in the median and were mostly too high, most of all in the magnets Fe and FeSn, at 1.7 and 2.6 times the measured."}, "notes": ["BoltzTraP2 interpolated the bands from 315 irreducible k-points. The sums over the Fermi surface are at 300 K, without spin–orbit coupling. The plasma frequency is Drude's, unscreened. All electrons are taken to have one mean free path λ, which isn't calculated. Correlations that make electrons heavier are left out."], "values": {"plasma_frequency_eV": 3.3, "rms_fermi_velocity_1e5_m_per_s": 4.75, "resistivity_times_mean_free_path_1e-16_ohm_m2": 22.6, "lowest_plasma_frequency_eV": 2.27, "highest_plasma_frequency_eV": 3.71, "resistivity_times_mean_free_path_along_best_axis_1e-16_ohm_m2": 17.9, "resistivity_times_mean_free_path_along_worst_axis_1e-16_ohm_m2": 47.1}, "structure": {"cell": {"a": 4.041, "c": 9.8}, "sites": [["Y", "2g", 0, 0.5, 0.2563], ["Ir", "1a", 0, 0, 0], ["Ir", "1b", 0.5, 0.5, 0], ["Ir", "2g", 0, 0.5, 0.6336], ["Cu", "1c", 0.5, 0.5, 0.5], ["P", "1d", 0, 0, 0.5], ["P", "2g", 0, 0.5, 0.8623]], "relaxed_in": "r²SCAN", "starting_structure": "a calculated one from the Alexandria database"}, "ground_state": {"method": "r²SCAN", "program": "dft", "energy_above_hull_meV_per_atom": 58, "magnetic_order": "none"}, "notes_on_the_results": {"notes": ["The plasma frequency is 3.71 eV in the ab plane and 2.27 along c, with a root mean square of 3.30. On their own k-mesh, these sums have 0.30 states per eV and atom at the Fermi level.", "The resistivity times λ is 17.9 × 10⁻¹⁶ Ω m² in the ab plane and 47.1 along c, with a harmonic mean of 22.6."]}, "run_times": {"this_property": ["r²SCAN single point with band energies (10 atoms, 294 k-points, bands at 56 k-points): 26 s on 4 vCPUs (AMD EPYC).", "r²SCAN single point with band energies, 4 runs (10 atoms, 294 k-points): from 13 s (bands at 135 k-points) to 24 s (bands at 320 k-points) on 16 vCPUs (AMD EPYC), summing to 76 s.", "BoltzTraP2, band interpolation and Boltzmann transport, 3 runs (10 atoms, 6 bands): from 3 s (56 irreducible k-points) to 4 s (315 irreducible k-points) on 4 vCPUs (AMD EPYC), summing to 10 s.", "Together these used 23 vCPU-minutes."]}}